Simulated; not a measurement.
{"material": "amorphous SiO₂/largely crystalline HfO₂ with an oxide layer of 75% U and 25% B", "family": "dipole layers between amorphous silica and largely crystalline hafnia", "design": {"dopant": "U", "codopant": "B", "share": 25}, "added_cations_1e14_per_cm2": {"B": 1.81, "U": 5.44}, "method": "Learned potentials made this structure. NEP89 quenched the two films, and PET-MAD relaxed them, and then, with every mass set to 25 u, melted the middle of the stack at 5000 K, held it at 3200 K for 4.5 ps, cooled it to 1400 K in 9 ps and then to 100 K, and relaxed it. r²SCAN at 500 eV (PAW, Γ point, dipole correction) then relaxed it for up to 12 steps, towards 0.12 eV/Å. Atoms tagged 0 stayed where the potentials put them, and those tagged 2 moved as one body. The undoped stacks' and crystalline oxides' values were calculated beforehand in the DFT code, with the same PAW files. A threshold shift is the vacuum step of a blank, which is the same stack with a layer of HfO₂, less this stack's.", "check_against_measurements": "This method missed its check: for six elements, differences between mean shifts were 0.32 V off, where 0.25 was allowed and predicting no change gives 0.44. That supports a large change's direction, and not its size. The other quantities are unchecked. No measured shift was compared for B. No measured shift was compared for U.", "limits": "There is no silicon channel, gate metal or fixed charge, and the layer was put at the interface by hand. The potentials have no explicit long-range electrostatics. PET-MAD's energies favour large dipoles more than r²SCAN's do, so it probably exaggerates differences between layers. The slab's free faces can set its gap. The melt's height is fixed by an assumed volume for each oxide, which the added thickness mostly repeats.", "note": "This is one small glass. Its step scatters from glass to glass by 0.6 to 1.2 V, depending on the layer, so only the mean of many is a prediction. A state's shares are as the DFT code divides it among the atoms, and another division would give other shares.", "zero_of_the_shifts": "The blank only adds HfO₂ to HfO₂, which should shift nothing, yet its vacuum step lies 0.26 ± 0.05 V from that of the stack with no layer, for an unknown cause. So the zero of these shifts is unsure by about that much, and those from the blank were mostly more negative than the measured ones.", "threshold_shift_of_all_cells_V": {"mean": -0.336, "standard_error": 0.064, "cells": 117, "mean_from_the_stack_with_no_layer": -0.076}, "r2SCAN": {"vacuum_step_hafnia_less_silica_eV": -1.25, "slab_gap_eV": 1.383, "highest_filled_state_shares": {"Si": 0.0, "O": 0.95, "Hf": 0.05, "U": 0.0, "B": 0.0}, "lowest_empty_state_shares": {"Si": 0.0, "O": 0.1, "Hf": 0.0, "U": 0.89, "B": 0.0}, "threshold_shift_V": -0.591, "largest_force_left_eV_per_angstrom": 0.636, "dopants": {"B": {"effective_coordination_number": 2.99, "oxygen_bond_angstrom": 1.391, "share_of_its_oxygens_on_Si": 0.0, "share_of_its_oxygens_on_Hf": 0.83}, "U": {"effective_coordination_number": 4.2, "oxygen_bond_angstrom": 1.996, "share_of_its_oxygens_on_Si": 0.38, "share_of_its_oxygens_on_Hf": 0.31}}, "Si_O_Si_bridges": 41, "oxygens_on_one_Si": 14, "O_O_bonds": 0}, "structure_from_the_learned_potentials": {"cell_angstrom": [10.5, 10.5, 30.0], "elements": "Si O O O O Si Si O O O Si O Si O O Si Si O Si Si O O O O O O O Si O O Si O O O O O O O Si O Si Si O O Si O Si O O O O Si O O O O Si O O O Si O O Si O O Si O O Si Si Si O O O O Hf O O Hf Hf O O O O O Hf O O O O O Hf O O O Hf O O O O O O Hf O O Hf Hf Hf O O O O O Hf O O Hf Hf Hf O O Hf O O Hf O O O O Hf Hf O O Hf O Hf O Hf Hf O Hf Hf O O U O O O O U O B O U O O O O O O U B O O O O O U U O O O", "tags": "11111010010010001101010101001101001111001001101010010010000111100101101111211121121112111212112221221111212212122111111222222121212211222212222211111111111111111111111111111", "positions_angstrom": [[1.166, 4.935, 13.698], [7.835, 5.108, 12.883], [7.984, 10.081, 17.77], [8.044, 8.727, 13.687], [5.584, 1.999, 12.739], [1.683, 9.349, 5.861], [9.467, 6.273, 9.486], [3.358, 4.165, 8.457], [4.925, 0.256, 5.619], [8.745, 6.503, 10.902], [9.61, 0.079, 6.045], [5.833, 0.377, 8.085], [2.437, 2.111, 11.167], [0.012, 7.313, 8.737], [5.95, 8.423, 5.289], [5.747, 9.278, 8.355], [7.806, 2.374, 10.008], [1.15, 2.912, 10.616], [7.364, 8.308, 6.133], [5.763, 0.882, 11.564], [2.105, 6.207, 7.704], [2.441, 5.852, 13.377], [8.967, 1.576, 5.867], [9.019, 0.747, 19.779], [4.511, 8.769, 7.41], [4.557, 4.068, 14.204], [7.072, 8.589, 7.717], [4.584, 9.181, 5.816], [5.98, 9.226, 15.296], [1.757, 0.834, 11.878], [1.116, 0.447, 8.166], [3.222, 2.95, 12.279], [8.209, 4.13, 6.558], [3.106, 8.949, 5.138], [7.678, 3.969, 10.445], [5.717, 7.022, 13.949], [6.301, 1.722, 10.264], [5.589, 8.556, 9.774], [8.014, 2.541, 6.789], [8.266, 6.064, 8.458], [7.575, 5.37, 11.297], [0.682, 6.831, 7.333], [0.907, 7.991, 6.254], [10.156, 9.638, 11.684], [3.689, 9.096, 12.218], [1.533, 2.036, 8.151], [6.855, 8.028, 14.515], [8.243, 2.182, 8.361], [1.916, 5.411, 10.419], [2.145, 10.183, 7.173], [6.48, 2.259, 6.382], [1.165, 10.001, 11.175], [10.131, 0.107, 7.603], [10.202, 5.732, 6.677], [0.347, 2.278, 19.876], [7.892, 6.78, 5.964], [8.597, 5.654, 6.908], [3.987, 2.076, 7.191], [8.492, 9.428, 5.726], [10.157, 4.798, 9.641], [0.7, 4.421, 10.804], [3.975, 6.439, 9.458], [8.793, 1.613, 11.062], [5.31, 1.259, 6.823], [0.48, 10.253, 5.167], [3.396, 1.916, 9.858], [3.064, 2.584, 8.389], [1.19, 10.266, 9.602], [6.178, 6.088, 10.893], [2.675, 5.5, 9.024], [5.039, 7.146, 10.437], [4.293, 2.657, 13.475], [5.655, 1.341, 16.496], [7.682, 6.994, 15.597], [2.075, 9.421, 23.048], [5.241, 6.388, 16.471], [7.831, 9.525, 19.748], [10.189, 0.322, 17.216], [9.074, 9.421, 23.047], [3.961, 9.354, 19.212], [2.307, 6.583, 20.66], [3.826, 9.095, 24.861], [3.802, 0.182, 21.2], [7.001, 3.895, 15.183], [0.37, 0.349, 21.206], [2.071, 1.448, 22.847], [4.238, 4.275, 19.356], [0.436, 6.005, 21.178], [9.219, 4.659, 19.802], [5.574, 4.169, 23.047], [5.136, 0.431, 19.024], [9.075, 4.173, 23.05], [5.792, 7.005, 20.823], [3.916, 7.965, 20.73], [3.824, 1.402, 24.801], [0.323, 6.654, 24.811], [3.826, 0.034, 23.33], [3.606, 9.183, 13.838], [7.325, 6.653, 24.806], [2.076, 4.173, 23.045], [7.532, 8.007, 21.068], [5.972, 8.407, 19.125], [9.556, 3.19, 15.279], [5.46, 1.457, 20.654], [0.327, 3.843, 24.86], [1.078, 2.711, 17.207], [5.574, 7.948, 24.437], [0.324, 0.036, 23.331], [9.763, 3.593, 18.362], [7.323, 3.843, 24.862], [2.463, 5.274, 19.018], [0.324, 9.096, 24.86], [9.072, 1.449, 22.85], [3.558, 2.681, 20.397], [4.085, 5.941, 14.505], [1.937, 7.792, 19.043], [2.135, 10.438, 19.141], [1.497, 6.339, 17.399], [8.998, 6.473, 20.671], [9.074, 7.949, 24.437], [9.076, 6.7, 22.853], [3.826, 6.653, 24.809], [5.574, 2.697, 24.436], [5.572, 1.448, 22.85], [0.324, 1.403, 24.803], [2.147, 1.296, 20.669], [7.323, 9.094, 24.861], [6.008, 3.01, 19.494], [5.572, 6.696, 22.853], [7.963, 1.141, 14.042], [9.075, 2.698, 24.436], [2.074, 7.95, 24.44], [10.444, 5.105, 17.331], [7.252, 5.55, 21.273], [0.325, 5.288, 23.338], [5.576, 9.419, 23.045], [3.825, 5.286, 23.335], [7.325, 1.402, 24.807], [0.514, 9.242, 18.4], [7.325, 5.285, 23.335], [2.073, 6.7, 22.856], [2.075, 2.698, 24.433], [7.326, 0.036, 23.333], [3.824, 3.844, 24.861], [0.212, 0.804, 14.172], [6.645, 6.773, 17.554], [2.779, 6.113, 15.998], [1.527, 3.546, 14.454], [10.426, 5.685, 14.551], [2.351, 0.245, 16.18], [4.156, 10.218, 15.621], [4.394, 10.449, 11.571], [8.862, 0.589, 17.542], [2.2, 8.857, 11.593], [0.827, 1.829, 15.589], [0.496, 7.991, 16.955], [4.664, 3.82, 17.421], [6.96, 0.2, 21.146], [3.993, 8.974, 17.219], [9.707, 8.531, 19.734], [8.145, 6.92, 18.62], [8.598, 4.871, 14.854], [10.122, 1.172, 20.355], [3.928, 5.404, 21.188], [0.292, 4.658, 12.332], [4.401, 7.713, 11.808], [5.535, 5.842, 19.163], [6.924, 10.304, 11.86], [8.75, 0.137, 12.779], [6.446, 2.881, 17.222], [3.76, 1.505, 14.496], [7.633, 4.447, 17.571], [8.503, 1.97, 17.525]]}, "structure_after_r2SCAN": {"cell_angstrom": [10.5, 10.5, 30.0], "elements": "Si O O O O Si Si O O O Si O Si O O Si Si O Si Si O O O O O O O Si O O Si O O O O O O O Si O Si Si O O Si O Si O O O O Si O O O O Si O O O Si O O Si O O Si O O Si Si Si O O O O Hf O O Hf Hf O O O O O Hf O O O O O Hf O O O Hf O O O O O O Hf O O Hf Hf Hf O O O O O Hf O O Hf Hf Hf O O Hf O O Hf O O O O Hf Hf O O Hf O Hf O Hf Hf O Hf Hf O O U O O O O U O B O U O O O O O O U B O O O O O U U O O O", "tags": "11111010010010001101010101001101001111001001101010010010000111100101101111211121121112111212112221221111212212122111111222222121212211222212222211111111111111111111111111111", "positions_angstrom": [[1.024, 5.303, 13.627], [7.777, 5.122, 12.859], [8.293, 10.57, 17.866], [8.271, 9.168, 13.734], [5.598, 2.507, 12.386], [1.683, 9.349, 5.861], [9.455, 6.29, 9.485], [3.358, 4.165, 8.457], [4.925, 0.256, 5.619], [8.709, 6.541, 10.888], [9.61, 0.079, 6.045], [5.833, 0.377, 8.085], [2.428, 2.233, 11.187], [0.012, 7.313, 8.737], [5.95, 8.423, 5.289], [5.747, 9.278, 8.355], [7.813, 2.46, 9.946], [1.082, 2.922, 10.627], [7.364, 8.308, 6.133], [5.807, 1.128, 11.53], [2.105, 6.207, 7.704], [2.194, 6.332, 13.274], [8.967, 1.576, 5.867], [9.859, 1.022, 19.471], [4.511, 8.769, 7.41], [4.563, 4.713, 13.788], [7.072, 8.589, 7.717], [4.584, 9.181, 5.816], [6.21, 9.627, 15.326], [1.857, 0.928, 11.926], [1.116, 0.447, 8.166], [3.11, 3.173, 12.286], [8.209, 4.13, 6.558], [3.106, 8.949, 5.138], [7.63, 4.044, 10.39], [6.02, 7.394, 13.934], [6.352, 1.74, 10.13], [5.541, 8.602, 9.809], [8.014, 2.541, 6.789], [8.266, 6.064, 8.458], [7.537, 5.416, 11.27], [0.682, 6.831, 7.333], [0.907, 7.991, 6.254], [10.229, 9.842, 11.79], [3.777, 9.275, 12.263], [1.533, 2.036, 8.151], [7.083, 8.438, 14.536], [8.243, 2.182, 8.361], [1.909, 5.395, 10.412], [2.145, 10.183, 7.173], [6.48, 2.259, 6.382], [1.224, 10.116, 11.217], [10.131, 0.107, 7.603], [10.202, 5.732, 6.677], [0.724, 2.965, 19.966], [7.892, 6.78, 5.964], [8.597, 5.654, 6.908], [3.987, 2.076, 7.191], [8.492, 9.428, 5.726], [10.126, 4.811, 9.633], [0.667, 4.444, 10.79], [3.936, 6.479, 9.516], [8.84, 1.782, 11.022], [5.31, 1.259, 6.823], [0.48, 10.253, 5.167], [3.399, 1.994, 9.896], [3.064, 2.584, 8.389], [1.205, 10.32, 9.632], [6.124, 6.136, 10.935], [2.675, 5.5, 9.024], [5.0, 7.198, 10.476], [4.416, 3.177, 13.276], [5.951, 1.772, 16.475], [7.939, 7.438, 15.601], [2.534, 10.148, 23.118], [5.57, 7.133, 16.724], [8.276, 10.089, 19.842], [10.39, 0.905, 17.097], [9.532, 10.148, 23.116], [4.358, 10.132, 19.354], [2.726, 7.347, 20.732], [4.284, 9.822, 24.93], [4.251, 0.928, 21.236], [6.868, 4.169, 15.293], [0.808, 1.032, 21.279], [2.53, 2.175, 22.916], [4.626, 5.042, 19.459], [0.896, 6.646, 21.242], [9.665, 5.431, 19.687], [6.033, 4.896, 23.116], [5.57, 1.267, 19.077], [9.534, 4.9, 23.12], [6.218, 7.693, 20.914], [4.345, 8.705, 20.833], [4.283, 2.129, 24.871], [0.782, 7.381, 24.881], [4.285, 0.76, 23.4], [3.8, 9.311, 13.888], [7.784, 7.38, 24.876], [2.534, 4.899, 23.115], [7.942, 8.686, 21.202], [6.347, 9.132, 19.25], [9.608, 3.705, 15.648], [5.934, 2.195, 20.759], [0.786, 4.57, 24.93], [1.248, 3.236, 17.252], [6.033, 8.675, 24.506], [0.782, 0.762, 23.401], [10.017, 4.493, 18.113], [7.782, 4.57, 24.932], [2.993, 6.13, 19.006], [0.782, 9.823, 24.93], [9.531, 2.176, 22.92], [4.01, 3.431, 20.494], [4.06, 6.646, 14.01], [2.398, 8.619, 19.152], [2.538, 11.244, 19.213], [2.07, 7.178, 17.354], [9.459, 7.138, 20.74], [9.532, 8.676, 24.507], [9.534, 7.427, 22.922], [4.285, 7.379, 24.878], [6.033, 3.424, 24.506], [6.031, 2.175, 22.92], [0.783, 2.129, 24.873], [2.556, 2.098, 20.768], [7.781, 9.821, 24.931], [6.478, 3.772, 19.582], [6.031, 7.423, 22.923], [8.091, 1.7, 13.93], [9.533, 3.424, 24.506], [2.532, 8.677, 24.51], [11.098, 5.91, 17.332], [7.697, 6.234, 21.335], [0.784, 6.014, 23.407], [6.034, 10.146, 23.114], [4.284, 6.013, 23.405], [7.784, 2.128, 24.877], [0.896, 9.981, 18.567], [7.784, 6.012, 23.404], [2.532, 7.427, 22.925], [2.533, 3.424, 24.502], [7.784, 0.762, 23.403], [4.283, 4.57, 24.93], [0.295, 1.389, 14.183], [7.033, 7.493, 17.634], [3.194, 6.887, 15.774], [1.532, 4.045, 14.522], [10.171, 5.98, 14.386], [2.643, 0.836, 16.026], [4.432, 10.738, 15.556], [4.5, 10.602, 11.618], [9.153, 1.133, 17.735], [2.304, 9.002, 11.624], [0.898, 2.34, 15.657], [0.993, 8.795, 17.044], [4.97, 4.248, 17.558], [7.539, 1.001, 21.096], [4.321, 9.789, 17.328], [10.171, 9.038, 19.871], [8.515, 7.66, 18.708], [8.405, 5.175, 14.867], [10.651, 1.781, 20.304], [4.349, 6.137, 21.247], [0.244, 4.75, 12.3], [4.387, 7.753, 11.923], [6.028, 6.486, 19.245], [6.973, 10.65, 12.069], [8.882, 0.527, 12.811], [6.662, 3.256, 17.473], [4.262, 1.981, 14.415], [8.088, 5.096, 17.33], [8.634, 2.479, 17.816]]}, "run_times": ["melt and quench of 2 cells with the learned potential PET-MAD, 64 runs (173 atoms): 2,401 to 6,276 s each on 4 vCPUs (AMD EPYC, Intel Xeon).", "r²SCAN relaxation, 126 runs (173 atoms): 574 to 7,458 s each on 16 vCPUs (AMD EPYC, Intel Xeon).", "HSE06 single point, 4 runs (173 atoms): 693 to 2,666 s each on 16 vCPUs (AMD EPYC, Intel Xeon)."]}